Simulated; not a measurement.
{"material": "GaSe on PbFI", "family": "stacked monolayers of unlike semiconductors", "design": {"first": "PbFI", "second": "GaSe"}, "what": "The band offsets of one monolayer on another. The barrier for an electron is the second sheet's conduction edge less the first's, and for a hole the first's valence edge less the second's. Where a sheet's two faces are of different elements, the one named last faces the other sheet. A polar sheet's free structure may be given either way up. No sheet's stability was tested. Structures are Cartesian, in Å.", "method": "Each free sheet is relaxed in r²SCAN+rVV10 within its structure type, after a rough relaxation in PBEsol. Its band edges against the vacuum are HSE06's, with r²SCAN's shift by spin–orbit coupling. A slightly strained common cell, relaxed in r²SCAN+rVV10, adds the dipole that joining makes. It stands for a twisted or incommensurate stack, on which the spacing and binding depend. The sheets' mixing of states and screening of each other are left out, as are excitons, and an alloy is one ordered cell. All is in VASP, without spin polarisation.", "check_against_measurements": {"summary": "No barrier for electrons was scored against a measurement in this family. Five between dichalcogenides of Mo, W or Pt were missed by 0.07 eV on average (Baranowski 2017, Li 2021, Catanzaro 2023, Zhao 2024, Zhang 2025). The one that was found for another sheet, from MoS₂ into BN, is converted from two measurements for holes that disagree (Xing 2020, Huberich 2026), and the calculation is 1.3 eV under their mean. The barrier for holes failed its check, mostly through doubtful measurements that it missed by up to 2.8 eV, as from WSe₂ into SnS₂ (Zribi 2019). It was 0.4 to 0.5 eV too small into BN from three dichalcogenides (Ulstrup 2019, Sushko 2020, Magorrian 2022), and 0.4 too large from MoSe₂ into PbI₂ (Xiao 2020). From WS₂ into GaS it is 0.97 eV, against 0.58 for stoichiometric GaS and 0.92 for a sulphur-poor film (Lu 2021). The least change below is a guess from those misses. No binding energy was checked.", "properties": {"barrier for electrons": {"bar": "unchecked", "least_change_taken_as_resolved": "0.6 eV"}}, "failed": {"barrier for holes": "an error in a change of 1.12 eV, against a bar of 0.35 and 1.07 for predicting no change, mostly through three doubtful measurements among nine"}}, "first": {"name": "PbFI", "formula": "PbIF", "structure_type": "square, like PbFCl", "edges_against_the_facing_vacuum_eV": {"r2SCAN": {"valence": -6.856, "conduction": -4.096}, "HSE06": {"valence": -7.173, "conduction": -3.957}, "HSE06_with_spin_orbit_shift": {"valence": -6.892, "conduction": -4.119}}, "edges_in_this_cell's_zone": ["0.31 Å⁻¹ from Γ", "Γ"], "gap_eV": 2.774, "least_direct_gap_eV": 3.157, "vacuum_rise_from_far_to_facing_side_eV": 0.0, "before_relaxing": {"symbols": ["I", "Pb", "F", "F", "Pb", "I"], "cell": [[3.944, 0.0, 0.0], [0.0, 3.944, 0.0], [0.0, 0.0, 20.2392]], "positions": [[0.0, 1.972, 7.0], [1.972, 0.0, 8.89], [0.0, 0.0, 10.1196], [1.972, 1.972, 10.1196], [0.0, 1.972, 11.3492], [1.972, 0.0, 13.2392]]}, "relaxed": {"symbols": ["I", "Pb", "F", "F", "Pb", "I"], "cell": [[4.173174, 0.0, 0.0], [0.0, 4.173174, 0.0], [0.0, 0.0, 20.123695]], "positions": [[0.0, 2.086587, 7.0], [2.086587, 0.0, 8.608933], [0.0, 0.0, 10.061847], [2.086587, 2.086587, 10.061847], [0.0, 2.086587, 11.514761], [2.086587, 0.0, 13.123695]]}}, "second": {"name": "GaSe", "formula": "GaSe", "structure_type": "like GaSe, with pairs of bonded cations", "edges_against_the_facing_vacuum_eV": {"r2SCAN": {"valence": -6.069, "conduction": -3.491}, "HSE06": {"valence": -6.356, "conduction": -3.353}, "HSE06_with_spin_orbit_shift": {"valence": -6.333, "conduction": -3.35}}, "edges_in_this_cell's_zone": ["0.28 Å⁻¹ from Γ", "Γ"], "gap_eV": 2.983, "least_direct_gap_eV": 3.05, "vacuum_rise_from_far_to_facing_side_eV": 0.0, "before_relaxing": {"symbols": ["Se", "Ga", "Ga", "Se"], "cell": [[3.7268, 0.0, 0.0], [-1.8634, 3.227503, 0.0], [0.0, 0.0, 18.655148]], "positions": [[0.0, 2.151669, 7.0], [0.0, 0.0, 8.107574], [0.0, 0.0, 10.547574], [0.0, 2.151669, 11.655148]]}, "relaxed": {"symbols": ["Se", "Ga", "Ga", "Se"], "cell": [[3.751026, 0.0, 0.0], [-1.875513, 3.248484, 0.0], [0.0, 0.0, 18.760122]], "positions": [[-0.0, 2.165656, 7.0], [-0.0, 0.0, 8.164081], [-0.0, 0.0, 10.596041], [-0.0, 2.165656, 11.760122]]}}, "alignment": "type II, with electrons in PbFI and holes in GaSe, 2.12 eV apart", "barriers_from_first_into_second_eV": {"electron": 0.865, "hole": -0.656}, "stack": {"principal_strains": [[0.0224, 0.0025], [-0.0025, -0.021]], "spacing_A": 3.786, "rigid_binding_meV_per_A2": 10.53, "rise_of_second_sheet_by_the_dipole_eV": 0.096, "before_relaxing": {"symbols": ["I", "Pb", "F", "F", "Pb", "I", "I", "Pb", "F", "F", "Pb", "I", "I", "Pb", "F", "F", "Pb", "I", "I", "Pb", "F", "F", "Pb", "I", "I", "Pb", "F", "F", "Pb", "I", "I", "Pb", "F", "F", "Pb", "I", "I", "Pb", "F", "F", "Pb", "I", "I", "Pb", "F", "F", "Pb", "I", "I", "Pb", "F", "F", "Pb", "I", "I", "Pb", "F", "F", "Pb", "I", "Se", "Ga", "Ga", "Se", "Se", "Ga", "Ga", "Se", "Se", "Ga", "Ga", "Se", "Se", "Ga", "Ga", "Se", "Se", "Ga", "Ga", "Se", "Se", "Ga", "Ga", "Se", "Se", "Ga", "Ga", "Se", "Se", "Ga", "Ga", "Se", "Se", "Ga", "Ga", "Se", "Se", "Ga", "Ga", "Se", "Se", "Ga", "Ga", "Se", "Se", "Ga", "Ga", "Se", "Se", "Ga", "Ga", "Se", "Se", "Ga", "Ga", "Se", "Se", "Ga", "Ga", "Se"], "cell": [[13.361631, 0.0, 0.0], [0.263258, 13.359037, 0.0], [0.0, 0.0, 28.357817]], "positions": [[6.236503, 11.355182, 7.0], [3.537851, 10.019278, 8.608933], [4.245421, 12.023134, 10.061847], [5.528933, 9.351326, 10.061847], [6.236503, 11.355182, 11.514761], [3.537851, 10.019278, 13.123695], [10.218667, 10.019278, 7.0], [7.520015, 8.683374, 8.608933], [8.227585, 10.68723, 10.061847], [9.511097, 8.015422, 10.061847], [10.218667, 10.019278, 11.514761], [7.520015, 8.683374, 13.123695], [0.839199, 8.683374, 7.0], [11.502178, 7.347471, 8.608933], [12.209749, 9.351326, 10.061847], [0.131629, 6.679519, 10.061847], [0.839199, 8.683374, 11.514761], [11.502178, 7.347471, 13.123695], [4.821363, 7.347471, 7.0], [2.122711, 6.011567, 8.608933], [2.830281, 8.015422, 10.061847], [4.113792, 5.343615, 10.061847], [4.821363, 7.347471, 11.514761], [2.122711, 6.011567, 13.123695], [8.803526, 6.011567, 7.0], [6.104874, 4.675663, 8.608933], [6.812444, 6.679519, 10.061847], [8.095956, 4.007711, 10.061847], [8.803526, 6.011567, 11.514761], [6.104874, 4.675663, 13.123695], [12.78569, 4.675663, 7.0], [10.087038, 3.339759, 8.608933], [10.794608, 5.343615, 10.061847], [12.07812, 2.671807, 10.061847], [12.78569, 4.675663, 11.514761], [10.087038, 3.339759, 13.123695], [3.406222, 3.339759, 7.0], [0.70757, 2.003856, 8.608933], [1.41514, 4.007711, 10.061847], [2.698652, 1.335904, 10.061847], [3.406222, 3.339759, 11.514761], [0.70757, 2.003856, 13.123695], [7.388386, 2.003856, 7.0], [4.689734, 0.667952, 8.608933], [5.397304, 2.671807, 10.061847], [6.680816, 0.0, 10.061847], [7.388386, 2.003856, 11.514761], [4.689734, 0.667952, 13.123695], [11.370549, 0.667952, 7.0], [8.935155, 12.691086, 8.608933], [9.379468, 1.335904, 10.061847], [10.926237, 12.023134, 10.061847], [11.370549, 0.667952, 11.514761], [8.935155, 12.691086, 13.123695], [2.25434, 12.691086, 7.0], [12.917319, 11.355182, 8.608933], [0.0, 0.0, 10.061847], [1.546769, 10.68723, 10.061847], [2.25434, 12.691086, 11.514761], [12.917319, 11.355182, 13.123695], [11.460035, 8.48229, 21.357817], [12.973911, 9.966627, 20.193736], [12.973911, 9.966627, 17.761776], [11.460035, 8.48229, 16.597695], [10.499057, 4.91988, 21.357817], [12.012934, 6.404217, 20.193736], [12.012934, 6.404217, 17.761776], [10.499057, 4.91988, 16.597695], [9.53808, 1.35747, 21.357817], [11.051956, 2.841807, 20.193736], [11.051956, 2.841807, 17.761776], [9.53808, 1.35747, 16.597695], [8.84036, 11.154097, 21.357817], [10.354237, 12.638435, 20.193736], [10.354237, 12.638435, 17.761776], [8.84036, 11.154097, 16.597695], [7.879383, 7.591687, 21.357817], [9.393259, 9.076025, 20.193736], [9.393259, 9.076025, 17.761776], [7.879383, 7.591687, 16.597695], [6.918405, 4.029277, 21.357817], [8.432282, 5.513615, 20.193736], [8.432282, 5.513615, 17.761776], [6.918405, 4.029277, 16.597695], [5.957428, 0.466867, 21.357817], [7.471304, 1.951205, 20.193736], [7.471304, 1.951205, 17.761776], [5.957428, 0.466867, 16.597695], [5.259708, 10.263495, 21.357817], [6.773585, 11.747832, 20.193736], [6.773585, 11.747832, 17.761776], [5.259708, 10.263495, 16.597695], [4.298731, 6.701085, 21.357817], [5.812607, 8.185422, 20.193736], [5.812607, 8.185422, 17.761776], [4.298731, 6.701085, 16.597695], [3.337753, 3.138675, 21.357817], [4.85163, 4.623012, 20.193736], [4.85163, 4.623012, 17.761776], [3.337753, 3.138675, 16.597695], [2.640033, 12.935302, 21.357817], [3.890652, 1.060602, 20.193736], [3.890652, 1.060602, 17.761776], [2.640033, 12.935302, 16.597695], [1.679056, 9.372892, 21.357817], [3.192933, 10.85723, 20.193736], [3.192933, 10.85723, 17.761776], [1.679056, 9.372892, 16.597695], [0.718078, 5.810482, 21.357817], [2.231955, 7.29482, 20.193736], [2.231955, 7.29482, 17.761776], [0.718078, 5.810482, 16.597695], [13.118732, 2.248072, 21.357817], [1.270978, 3.73241, 20.193736], [1.270978, 3.73241, 17.761776], [13.118732, 2.248072, 16.597695], [12.421012, 12.0447, 21.357817], [0.31, 0.17, 20.193736], [0.31, 0.17, 17.761776], [12.421012, 12.0447, 16.597695]]}, "relaxed": {"symbols": ["I", "Pb", "F", "F", "Pb", "I", "I", "Pb", "F", "F", "Pb", "I", "I", "Pb", "F", "F", "Pb", "I", "I", "Pb", "F", "F", "Pb", "I", "I", "Pb", "F", "F", "Pb", "I", "I", "Pb", "F", "F", "Pb", "I", "I", "Pb", "F", "F", "Pb", "I", "I", "Pb", "F", "F", "Pb", "I", "I", "Pb", "F", "F", "Pb", "I", "I", "Pb", "F", "F", "Pb", "I", "Se", "Ga", "Ga", "Se", "Se", "Ga", "Ga", "Se", "Se", "Ga", "Ga", "Se", "Se", "Ga", "Ga", "Se", "Se", "Ga", "Ga", "Se", "Se", "Ga", "Ga", "Se", "Se", "Ga", "Ga", "Se", "Se", "Ga", "Ga", "Se", "Se", "Ga", "Ga", "Se", "Se", "Ga", "Ga", "Se", "Se", "Ga", "Ga", "Se", "Se", "Ga", "Ga", "Se", "Se", "Ga", "Ga", "Se", "Se", "Ga", "Ga", "Se", "Se", "Ga", "Ga", "Se"], "cell": [[13.361631, 0.0, 0.0], [0.263258, 13.359037, 0.0], [0.0, 0.0, 28.647721]], "positions": [[6.236747, 11.355309, 7.000141], [3.537466, 10.019334, 8.593837], [4.244989, 12.022824, 10.023136], [5.529244, 9.353952, 10.029492], [6.23413, 11.351831, 11.46157], [3.535111, 10.020325, 13.062456], [10.218278, 10.019275, 7.000355], [7.518266, 8.683269, 8.593453], [8.228794, 10.687889, 10.025207], [9.510871, 8.015421, 10.03208], [10.217515, 10.020023, 11.458403], [7.516851, 8.697703, 13.052812], [0.838374, 8.683416, 7.000152], [11.502961, 7.347802, 8.593016], [12.207629, 9.350843, 10.024067], [13.492168, 6.677145, 10.030029], [0.842026, 8.686561, 11.460899], [11.501757, 7.33239, 13.052059], [4.821504, 7.347504, 7.000037], [2.12278, 6.011302, 8.594024], [2.829751, 8.016127, 10.02332], [4.113487, 5.345283, 10.027718], [4.818068, 7.344431, 11.462306], [2.130368, 6.012664, 13.058075], [8.80339, 6.011577, 7.000358], [6.103327, 4.675895, 8.594297], [6.813645, 6.679652, 10.023831], [8.09674, 4.008047, 10.031948], [8.803789, 6.010881, 11.459162], [6.095476, 4.685401, 13.048584], [12.784883, 4.67569, 7.000228], [10.086893, 3.339979, 8.592043], [10.793222, 5.342847, 10.025415], [12.076166, 2.670607, 10.031248], [12.786066, 4.678747, 11.459783], [10.085615, 3.334613, 13.063323], [3.406019, 3.339744, 7.0], [0.708144, 2.003632, 8.594382], [1.414334, 4.009171, 10.022813], [2.698724, 1.335483, 10.027007], [3.40527, 3.338807, 11.462277], [0.719044, 1.999852, 13.046326], [7.38854, 2.003934, 7.000299], [4.688754, 0.668272, 8.594094], [5.397768, 2.671066, 10.023835], [6.681789, 0.001705, 10.031016], [7.388281, 2.001718, 11.460134], [4.679153, 0.670746, 13.055339], [11.369934, 0.667966, 7.000308], [8.933875, 12.690942, 8.592295], [9.379547, 1.335928, 10.026148], [10.924663, 12.022971, 10.03191], [11.368913, 0.670021, 11.458757], [8.934784, 12.699102, 13.062619], [2.253728, 12.691076, 7.000019], [12.918228, 11.355256, 8.594162], [-0.001619, 0.00071, 10.022946], [1.546716, 10.685012, 10.028149], [2.256652, 12.692691, 11.461738], [12.92342, 11.342097, 13.042366], [11.455086, 8.479253, 21.646387], [12.972472, 9.974799, 20.457208], [12.972069, 9.975645, 18.025926], [11.451472, 8.485267, 16.848718], [10.500299, 4.912968, 21.647721], [12.016456, 6.412065, 20.461745], [12.013979, 6.415299, 18.031136], [10.50183, 4.915874, 16.841502], [9.530913, 1.355644, 21.645207], [11.060226, 2.842778, 20.460631], [11.060497, 2.841166, 18.029059], [9.530783, 1.356312, 16.83702], [8.835084, 11.149822, 21.647629], [10.349452, 12.64659, 20.456577], [10.343982, 12.6473, 18.024428], [8.833652, 11.141855, 16.839538], [7.878738, 7.583885, 21.645301], [9.397414, 9.082132, 20.463123], [9.395962, 9.084099, 18.034207], [7.886155, 7.574329, 16.849362], [6.909197, 4.027594, 21.640791], [8.445213, 5.512592, 20.46215], [8.450924, 5.508467, 18.033141], [6.918108, 4.023644, 16.852633], [5.950891, 0.462785, 21.643827], [7.47152, 1.957829, 20.458836], [7.473207, 1.955463, 18.029304], [5.959096, 0.460149, 16.844678], [5.259169, 10.255827, 21.642865], [6.779915, 11.753676, 20.461699], [6.779806, 11.75361, 18.030845], [5.268565, 10.255729, 16.836173], [4.29063, 6.699373, 21.639995], [5.824447, 8.185115, 20.457925], [5.828722, 8.18126, 18.022338], [4.293753, 6.702601, 16.827775], [3.333538, 3.133874, 21.644329], [4.84886, 4.630696, 20.452888], [4.845214, 4.630709, 18.014554], [3.329728, 3.133744, 16.822319], [2.64188, 12.927051, 21.64349], [3.89486, 1.067114, 20.45704], [3.89344, 1.069552, 18.018118], [2.639378, 12.926378, 16.826477], [1.672434, 9.371136, 21.640301], [3.204363, 10.856572, 20.455215], [3.209541, 10.853343, 18.014969], [1.666351, 9.371621, 16.830761], [0.713298, 5.80664, 21.643425], [2.230142, 7.302151, 20.452799], [2.226962, 7.302228, 18.014076], [0.702049, 5.804391, 16.839812], [13.118693, 2.241537, 21.64236], [1.277231, 3.738625, 20.459681], [1.276308, 3.741625, 18.025858], [13.113069, 2.241815, 16.852513], [12.412513, 12.044297, 21.640305], [0.323069, 0.169843, 20.45979], [0.32866, 0.168552, 18.02782], [12.409287, 12.050396, 16.856448]]}}, "run_times": ["r²SCAN+rVV10 relaxation of a free sheet in VASP, on 8×8 k-points (6 atoms): 1,431 s on 16 vCPUs (AMD EPYC).", "r²SCAN and HSE06 bands of a free sheet in VASP, on 12×12 k-points, 2 runs (4 to 6 atoms): 232 to 859 s each on 16 vCPUs (AMD EPYC).", "r²SCAN bands of a free sheet with spin–orbit coupling in VASP, on 24×24 k-points, 2 runs (4 to 6 atoms): 278 to 965 s each on 16 vCPUs (AMD EPYC).", "r²SCAN+rVV10 relaxation of a free sheet in VASP, on 9×9 k-points (4 atoms): 320 s on 16 vCPUs (AMD EPYC).", "r²SCAN+rVV10 search for the stack's spacing in VASP, on 2×2 k-points (120 atoms): 12,137 s on 60 vCPUs (AMD EPYC).", "r²SCAN+rVV10 relaxation of the stack in VASP, on 2×2 k-points (120 atoms): 6,369 s on 60 vCPUs (AMD EPYC).", "r²SCAN+rVV10 energy and dipole of the stack in VASP, on 2×2 k-points (120 atoms): 2,900 s on 60 vCPUs (Intel Xeon).", "r²SCAN+rVV10 energy and dipole of the stack's lower sheet in VASP, on 2×2 k-points (60 atoms): 1,276 s on 60 vCPUs (AMD EPYC).", "r²SCAN+rVV10 energy and dipole of the stack's upper sheet in VASP, on 2×2 k-points (60 atoms): 1,165 s on 60 vCPUs (AMD EPYC)."]}